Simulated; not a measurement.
{"formula": "C11H17NO6", "space_group": "P2_1", "property": "electric field gradients and quadrupole couplings", "method": {"name": "r²SCAN+rVV10", "program": "dft", "known_error": "In our tests on 74 crystals, 83 quadrupole couplings of various elements lay typically 10% from the measured ones, and within 25% four times in five, though small ones can be far off."}, "notes": ["The gradients are for atoms at rest. Vzz is the tensor's principal value of largest size. A coupling is the size of eQVzz/h, for the isotope's tabulated quadrupole moment Q (Stone, IAEA, INDC(NDS)-0833, 2021). A site's number counts its element's sites in the structure's order.", "Our tests had no ²H, and no ¹⁴N in a molecule. Where water or a CH₃, NH₃ or NH₄ group turns, a measured coupling is an average, and can be far smaller.", "The remaining notes are on the crystal's structure and ground state.", "In a crystal of molecules, the gap in r²SCAN+rVV10 was typically 35 to 45% narrower than by G₀W₀ in our tests."], "caution": "Some of these results are doubtful; see the notes after them.", "values": {"sites": {"C1": {"Vzz_1e21_V_per_m2": 3.54, "asymmetry": 0.96}, "C2": {"Vzz_1e21_V_per_m2": -3.77, "asymmetry": 0.94}, "C3": {"Vzz_1e21_V_per_m2": 3.07, "asymmetry": 0.94}, "C4": {"Vzz_1e21_V_per_m2": -2.54, "asymmetry": 0.78}, "C5": {"Vzz_1e21_V_per_m2": 2.73, "asymmetry": 0.29}, "C6": {"Vzz_1e21_V_per_m2": 0.99, "asymmetry": 0.05}, "C7": {"Vzz_1e21_V_per_m2": 4.09, "asymmetry": 0.52}, "C8": {"Vzz_1e21_V_per_m2": 0.91, "asymmetry": 0.38}, "C9": {"Vzz_1e21_V_per_m2": 4.44, "asymmetry": 0.08}, "C10": {"Vzz_1e21_V_per_m2": 1.3, "asymmetry": 0.16}, "C11": {"Vzz_1e21_V_per_m2": 5.38, "asymmetry": 0.02}, "H1": {"Vzz_1e21_V_per_m2": 2.56, "asymmetry": 0.05, "isotope": "2H", "quadrupole_coupling_size_MHz": 0.177, "highest_NQR_line_MHz": 0.135}, "H2": {"Vzz_1e21_V_per_m2": 2.74, "asymmetry": 0.04, "isotope": "2H", "quadrupole_coupling_size_MHz": 0.189, "highest_NQR_line_MHz": 0.144}, "H3": {"Vzz_1e21_V_per_m2": 2.76, "asymmetry": 0.03, "isotope": "2H", "quadrupole_coupling_size_MHz": 0.191, "highest_NQR_line_MHz": 0.145}, "H4": {"Vzz_1e21_V_per_m2": 2.64, "asymmetry": 0.09, "isotope": "2H", "quadrupole_coupling_size_MHz": 0.183, "highest_NQR_line_MHz": 0.141}, "H5": {"Vzz_1e21_V_per_m2": 2.73, "asymmetry": 0.03, "isotope": "2H", "quadrupole_coupling_size_MHz": 0.188, "highest_NQR_line_MHz": 0.143}, "H6": {"Vzz_1e21_V_per_m2": 2.77, "asymmetry": 0.05, "isotope": "2H", "quadrupole_coupling_size_MHz": 0.192, "highest_NQR_line_MHz": 0.146}, "H7": {"Vzz_1e21_V_per_m2": 2.68, "asymmetry": 0.08, "isotope": "2H", "quadrupole_coupling_size_MHz": 0.185, "highest_NQR_line_MHz": 0.143}, "H8": {"Vzz_1e21_V_per_m2": 2.82, "asymmetry": 0.03, "isotope": "2H", "quadrupole_coupling_size_MHz": 0.195, "highest_NQR_line_MHz": 0.147}, "H9": {"Vzz_1e21_V_per_m2": 2.72, "asymmetry": 0.09, "isotope": "2H", "quadrupole_coupling_size_MHz": 0.188, "highest_NQR_line_MHz": 0.145}, "H10": {"Vzz_1e21_V_per_m2": 2.71, "asymmetry": 0.08, "isotope": "2H", "quadrupole_coupling_size_MHz": 0.187, "highest_NQR_line_MHz": 0.144}, "H11": {"Vzz_1e21_V_per_m2": 2.8, "asymmetry": 0.03, "isotope": "2H", "quadrupole_coupling_size_MHz": 0.194, "highest_NQR_line_MHz": 0.147}, "H12": {"Vzz_1e21_V_per_m2": 2.72, "asymmetry": 0.07, "isotope": "2H", "quadrupole_coupling_size_MHz": 0.188, "highest_NQR_line_MHz": 0.144}, "H13": {"Vzz_1e21_V_per_m2": 2.72, "asymmetry": 0.03, "isotope": "2H", "quadrupole_coupling_size_MHz": 0.188, "highest_NQR_line_MHz": 0.142}, "H14": {"Vzz_1e21_V_per_m2": 2.76, "asymmetry": 0.03, "isotope": "2H", "quadrupole_coupling_size_MHz": 0.191, "highest_NQR_line_MHz": 0.145}, "H15": {"Vzz_1e21_V_per_m2": 2.83, "asymmetry": 0.04, "isotope": "2H", "quadrupole_coupling_size_MHz": 0.195, "highest_NQR_line_MHz": 0.149}, "H16": {"Vzz_1e21_V_per_m2": 2.79, "asymmetry": 0.08, "isotope": "2H", "quadrupole_coupling_size_MHz": 0.193, "highest_NQR_line_MHz": 0.148}, "H17": {"Vzz_1e21_V_per_m2": 2.72, "asymmetry": 0.11, "isotope": "2H", "quadrupole_coupling_size_MHz": 0.188, "highest_NQR_line_MHz": 0.146}, "O1": {"Vzz_1e21_V_per_m2": -13.1, "asymmetry": 0.41, "isotope": "17O", "quadrupole_coupling_size_MHz": 8.09, "highest_NQR_line_MHz": 2.35}, "O2": {"Vzz_1e21_V_per_m2": -15.0, "asymmetry": 0.02, "isotope": "17O", "quadrupole_coupling_size_MHz": 9.26, "highest_NQR_line_MHz": 2.78}, "O3": {"Vzz_1e21_V_per_m2": 14.9, "asymmetry": 0.7, "isotope": "17O", "quadrupole_coupling_size_MHz": 9.22, "highest_NQR_line_MHz": 2.56}, "O4": {"Vzz_1e21_V_per_m2": -19.8, "asymmetry": 0.83, "isotope": "17O", "quadrupole_coupling_size_MHz": 12.3, "highest_NQR_line_MHz": 3.34}, "O5": {"Vzz_1e21_V_per_m2": 18.4, "asymmetry": 0.88, "isotope": "17O", "quadrupole_coupling_size_MHz": 11.4, "highest_NQR_line_MHz": 3.07}, "O6": {"Vzz_1e21_V_per_m2": 15.5, "asymmetry": 0.31, "isotope": "17O", "quadrupole_coupling_size_MHz": 9.59, "highest_NQR_line_MHz": 2.83}, "N": {"Vzz_1e21_V_per_m2": -10.2, "asymmetry": 0.11, "Vzz_axis": "at 79° to its shortest bond (to C)", "isotope": "14N", "quadrupole_coupling_size_MHz": 5.03, "highest_NQR_line_MHz": 3.91}}}, "structure": {"cell": {"a": 5.676, "b": 15.705, "c": 6.621, "beta": 97.77}, "sites": [["C", "2a", 0.0091, 0, 0.4236], ["C", "2a", 0.0178, 0.7319, 0.0794], ["C", "2a", 0.0457, 0.7811, 0.2863], ["C", "2a", 0.0872, 0.8744, 0.0179], ["C", "2a", 0.1097, 0.4233, 0.688], ["C", "2a", 0.1594, 0.6514, 0.0686], ["C", "2a", 0.1764, 0.3598, 0.5244], ["C", "2a", 0.264, 0.7569, 0.4315], ["C", "2a", 0.2889, 0.1778, 0.169], ["C", "2a", 0.3284, 0.4476, 0.8363], ["C", "2a", 0.3573, 0.0533, 0.6164], ["H", "2a", 0.0527, 0.3649, 0.3835], ["H", "2a", 0.0911, 0.6017, 0.16], ["H", "2a", 0.1465, 0.6302, 0.9108], ["H", "2a", 0.1895, 0.2001, 0.2891], ["H", "2a", 0.2457, 0.6917, 0.4831], ["H", "2a", 0.2812, 0.7995, 0.5629], ["H", "2a", 0.2616, 0.1094, 0.145], ["H", "2a", 0.2806, 0.4855, 0.9624], ["H", "2a", 0.2924, 0.1164, 0.5692], ["H", "2a", 0.3217, 0.0401, 0.7709], ["H", "2a", 0.3461, 0.663, 0.1234], ["H", "2a", 0.358, 0.3696, 0.4936], ["H", "2a", 0.4237, 0.762, 0.3573], ["H", "2a", 0.4144, 0.3892, 0.8977], ["H", "2a", 0.4528, 0.4834, 0.7577], ["H", "2a", 0.4773, 0.1903, 0.2128], ["H", "2a", 0.4548, 0.5471, 0.3966], ["O", "2a", 0.0968, 0.9379, 0.9153], ["O", "2a", 0.1016, 0.5626, 0.5382], ["O", "2a", 0.117, 0.7945, 0.9459], ["O", "2a", 0.1612, 0.2781, 0.6164], ["O", "2a", 0.2234, 0.2239, 0.9835], ["O", "2a", 0.2398, 0.9886, 0.4829], ["N", "2a", 0.0548, 0.8697, 0.2173]], "relaxed_in": "r²SCAN+rVV10", "starting_structure": "a measured one from the Crystallography Open Database"}, "ground_state": {"method": "r²SCAN+rVV10", "program": "dft", "energy_above_hull_meV_per_atom": 203, "magnetic_order": "none"}, "notes_on_the_results": {"notes": ["Among the atoms of N, Vzz lies along 2 different directions.", "By Löwdin's projections, N's p orbital along the axis of Vzz holds 1.64 electrons, and the two across it 1.17 each on average. These counts move charge from anions to cations, so they compare only between sites with like neighbours, and to about 0.03 electron. In our tests such counts followed large changes of a gradient, but not always those of about 10%.", "Where the asymmetry is near 1, Vzz's sign and axis say little."]}, "run_times": {"this_property": ["r²SCAN+rVV10 single point with electric field gradients (70 atoms, 72 k-points): 42 s on 16 vCPUs (Intel Xeon).", "r²SCAN+rVV10 single point (70 atoms, 72 k-points): 54 s on 16 vCPUs (Intel Xeon).", "Together these used 26 vCPU-minutes."]}}